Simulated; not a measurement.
{"formula": "MnB2O4", "space_group": "C2/c", "property": "relaxed structure and formation energy", "method": {"name": "r²SCAN+U (U = 1.7 eV on Mn)", "program": "dft", "known_error": "On oxides and halides with a U in our tests, it missed measured formation enthalpies by 0.03 eV per atom and volumes by 1% on average. Its competing phases and elements may have used any of our builds. Put on one zero, their energies agreed within 0.13 meV per atom in nine of ten, but about one magnetic run in fifty ended in another state."}, "notes": ["A learned potential took the relaxation's first steps, and DFT finished it. No distortion of lower symmetry was looked for, except any that an order of spins or orbitals brings, so the crystal may be unstable against one.", "The hull is built from a list of measured and predicted phases of these elements, in the same method. Most of those were relaxed by a learned potential and then loosely by DFT, which in a few left the potential's cell as it was.", "The energies of the metals with a U, and of O₂, F₂ and Cl₂, each have a shift that is fitted to measured formation enthalpies.", "A label such as O1 counts that element's sites, in the structure's order.", "The formation energy is relative to Mn's fitted energy, α-rhombohedral B and O₂'s fitted energy.", "Its gap is called direct or indirect in the zone of the magnetic cell, which is twice as large as the crystal's primitive cell and folds its bands.", "In our tests on oxides of divalent Mn or Ni, the gap in r²SCAN with a U was mostly too narrow, by up to 1.8 eV.", "r²SCAN+U can choose the wrong magnetic order, or give one to a crystal that really has none."], "structure": {"cell": {"a": 9.625, "b": 5.806, "c": 4.451, "beta": 108.15}, "sites": [["Mn", "4e", 0, 0.1756, 0.25], ["B", "8f", 0.1921, 0.392, 0.886], ["O", "8f", 0.145, 0.422, 0.5471], ["O", "8f", 0.1466, 0.1574, 0.971]], "relaxed_in": "r²SCAN+U (U = 1.7 eV on Mn)", "before_relaxation": {"source": "a calculated one from the Open Quantum Materials Database", "space_group": "C2/c", "cell": {"a": 9.567, "b": 5.737, "c": 4.467, "beta": 108.85}, "sites": [["Mn", "4e", 0, 0.1714, 0.25], ["B", "8f", 0.1906, 0.3922, 0.8836], ["O", "8f", 0.1432, 0.4207, 0.5442], ["O", "8f", 0.1455, 0.1544, 0.9672]]}}, "values": {"formation_energy_eV_per_atom": -2.504, "energy_above_hull_meV_per_atom": 27, "band_gap_eV": 4.74, "gap_is_direct": true, "least_direct_gap_eV": 4.74, "density_g_per_cm3": 3.95, "volume_Å3_per_atom": 8.44, "magnetic_order": "antiferromagnetic", "kind_of_order_is_decided_in_this_method": true, "net_moment_μB_per_formula_unit": 0.0, "dimensions_of_bonding": 3, "is_polar": false, "nearest_neighbours_Å": {"B–O": 1.44, "Mn–O": 2.14}, "neighbours": {"Mn": "6 O (2 at 2.14, 2 at 2.15 and 2 at 2.41 Å) and 2 Mn at 3.02 Å [MnO₆ octahedron, uneven bonds, angles 74 to 97°]", "B": "4 O (1 at 1.44, 1 at 1.45 and 2 at 1.51 Å)", "O1": "2 B at 1.44 and 1.45 Å (124° apart) and 1 Mn at 2.14 Å", "O2": "2 B at 1.51 Å (86° apart) and 2 Mn at 2.15 and 2.41 Å"}, "lowest_mixture_of_other_formulas": [{"formula": "Mn4B6O13", "space_group": "I-43m", "share_of_atoms": 0.657, "formation_energy_eV_per_atom": -2.493, "structure_is_by_analogy": true}, {"formula": "MnB4O7", "space_group": "Pbca", "share_of_atoms": 0.343, "formation_energy_eV_per_atom": -2.604, "structure_is_from": "the Materials Project"}], "energy_above_that_mixture_meV_per_atom": 27}, "notes_on_the_results": {"notes": ["Through its 6 O, Mn shares edges with 2 Mn, and corners with 12 B. Through its 4 O, B shares an edge with 1 B, and corners with 6 Mn and 2 B (B–O–B 124°).", "Another structure of this formula, one from the Materials Project in space group P2_1/c, lies 7 meV per atom below the crystal. That structure has a formation energy of −2.511 eV per atom and 8.3 Å³ per atom, and is listed with 56 atoms in its primitive cell. On its own mesh of k-points, that structure's gap is 4.9 eV in r²SCAN+U (a full calculation may find another magnetic order, and a gap that differs by about 1 eV). The Materials Project or the COD lists a sample in that space group.", "The relaxed crystal is itself among the listed phases, one built by analogy with a form of NiB₂O₄.", "Occupations of the d shells' natural orbitals, out of 1 for each spin, with U = 1.7 eV on Mn: Mn, majority 1.00 × 3, 0.99 × 2 and minority 0.09, 0.07, 0.03, 0.02 × 2."]}, "run_times": {"relaxation_and_ground_state": ["The learned potential PET-OMat, first guess at the structure, which DFT may not use (14 atoms): 12 s on 4 vCPUs (AMD EPYC).", "r²SCAN+U single point, 8 runs (spin-polarised): from 6 s (14 atoms, 80 k-points) to 17 s (14 atoms, 60 k-points, light settings) on 4 vCPUs, summing to 88 s.", "r²SCAN+U single point, 9 runs (spin-polarised): from 6 s (28 atoms, 30 k-points, light settings) to 26 s (28 atoms, 160 k-points) on 16 vCPUs (Intel Xeon), summing to 97 s.", "r²SCAN+U relaxation, 2 runs (spin-polarised): 8 s (14 atoms, 80 k-points, 6 steps) and 14 s (28 atoms, 40 k-points, 7 steps) on 16 vCPUs (Intel Xeon).", "r²SCAN+U single point with band energies, 3 runs (28 atoms, 160 k-points, spin-polarised): from 30 s (bands at 27 k-points) to 52 s (bands at 33 k-points) on 16 vCPUs (Intel Xeon), summing to 2.0 min.", "Together these used 71 vCPU-minutes."]}}